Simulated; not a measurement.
{"fragment": "HCl", "formula": "HCl", "covered_by": "C*, 12 in the cell, or 8.9 a nm²", "face": "Mo₃Si(110)", "about": "Part of a network of reactions for the thermal atomic layer deposition of Mo3Si on itself. The slab was cut from the crystal at rev-vdW-DF2's lattice (a = 4.891 Å), and is 6.7 Å thick, with its lowest 44% of atoms held and Si outermost. In rev-vdW-DF2 it had the lowest surface energy of 15 endings of 5 low-index faces that aren't polar, each in its smallest cell, at chemical potentials midway between those of the film's equilibria with its two neighbouring solids. In rev-vdW-DF2's tests of this slab with Cl, CO and an adatom, a finer k-mesh than the energies' moved an energy of adsorption by up to 0.008 eV (0.5%), a wider cell (where the site was the same) by 0.005 eV (0.3%), and more held layers by 0.05 eV (3.1%), where the percentages are of those energies' mean size.", "method": "Plane-wave PAW DFT in our DFT code. rev-vdW-DF2 made the structures and vibrations, from starts that learned potentials proposed, and r²SCAN+rVV10, optB88-vdW and RPBE are single points on those structures. optB88-vdW is close kin to rev-vdW-DF2, so their agreement shows little. RPBE has no dispersion, so it binds large fragments too weakly, to the slab and to each other. A star marks what is adsorbed. Energies are electronic, with no zero-point energy unless they say so. PET-MAD ran with D3 dispersion. The slab is Mo48Si24, with its lowest 32 atoms held, in a cell of 1.35 nm² by 22.5 Å, with a dipole correction. Its k-mesh is 2×2 shifted for structures and 3×3 shifted for energies, which are extrapolated from a Gaussian smearing of 0.2 eV. Each energy had a search for lower electronic states. rev-vdW-DF2's also tested for a magnet, and the other methods have spin only where it found one. In a bond or a structure the slab's atoms are marked (s) and the layer's (l), and z is from the slab's highest atom under the layer alone. Atoms count as bonded within 1.22 times the sum of their covalent radii plus 0.1 Å, and hollows of different stacking aren't told apart. Wavenumbers are with the slab held still, so by the reduced mass the stretch of a bond to one of its atoms is too low, by up to about half where that atom is much the lighter. The layer is held still too, so the stretch of a heavy atom's bond to one of its light atoms can be several times too low. The layer's copies are spectators, and whatever the equation names is added to them. Every structure has that same count, which stay whole on the slab but are arranged anew, and its energy is taken against the layer alone, as its own search arranged it, which needn't be the lowest way. What is added can squeeze the spectators into the rest of a small cell, which can cost more than on a wide face at this coverage. Only a metal atom that is added, bare or in a complex, may bond to spectators, and not if one of its ligands is their like. Any other bond to one counts as another species, and so as another step. Whether such a layer would form, or last at a process's temperature, isn't tested here.", "the_layer_alone_in_rev-vdW-DF2": {"copies_by_their_bonds": {"C to 2 Mo and 2 Si": 6, "C to 3 Mo and 1 Si": 2, "C to 4 Mo and 1 Si": 2, "C to 5 Mo and 1 Si": 2}, "copies_under_a_slab_atom": 4, "it_rebuilds_the_face": "It moves atoms of the slab by up to about 1.6 Å."}, "known_errors": ["Against 9 binding energies of H, O and small molecules on Ru, Rh and Ir, derived from measurements, the mean absolute error was 0.33 eV (29% of the mean size) in rev-vdW-DF2, 0.49 (43%) in r²SCAN+rVV10, 0.33 (29%) in optB88-vdW and 0.29 (25%) in RPBE. In rev-vdW-DF2, all of them were too strong. RPBE's error is mostly that of NH₃ and two alkanes, which it binds too weakly or not at all. In rev-vdW-DF2, 7 differences between them of over 0.2 eV (0.61 on average) were 25% off, and 100% had the right sign. So rev-vdW-DF2 missed our pass mark (0.2 eV and 25%, with differences under 50% off and 85% right in sign). Trends between faces are barely tested. No measured case had a halogen, a precursor or a large ligand, or was on Mo or a compound.", "That check is of clean faces. Among spectators only two values were checked, water's binding among O on Ru and CO's barrier to burning among O on Rh (with 0.44 of a layer, against the measured 0.5), and the mean absolute error was 0.18 eV (20% of the mean size) in rev-vdW-DF2, 0.33 (37%) in r²SCAN+rVV10, 0.18 (21%) in optB88-vdW and 0.27 (30%) in RPBE. These are too few for a pass.", "A lower arrangement may exist. A fragment that is no step's reactant has seldom had such a start.", "Of 161 random states and tops on covered faces, a search twice as long from another seed found one lower by over 0.1 eV for 29 (18%), by 1.12 eV at most, and only a higher one for 25. It found one for 1 of the 2 that had none.", "In 14 random cases with no spin in the narrower cells, VASP's r²SCAN+rVV10 gave the saddles' heights over their two ends within 0.008 eV of this program's on average (1.0% of their mean size), and 0.04 eV at worst."], "search": "The learned potential PET-MAD relaxed 120 starts, and then 64 changes to the lowest. Some were set aside, as two spectators came within bonding distance (35 starts); it bonded to a spectator (12 starts); it broke up (12 starts); one of the slab's atoms left its site (1 start). Another learned potential relaxed the lowest again. DFT relaxed 5 of the proposed structures.", "reaction": "HCl(g) → HCl*", "its_energy_eV": {"covered": {"rev-vdW-DF2": -0.31, "r²SCAN+rVV10": -0.33, "optB88-vdW": -0.35, "RPBE": 0.04, "range": "0.39 eV, 151% of their mean size (0.04 eV without RPBE)", "signs": "differ, but only by RPBE's"}, "clean": {"rev-vdW-DF2": -0.29, "r²SCAN+rVV10": -0.32, "optB88-vdW": -0.3, "RPBE": 0.12}}, "rise_from_the_clean_face_eV": {"rev-vdW-DF2": -0.02, "r²SCAN+rVV10": -0.01, "optB88-vdW": -0.05, "RPBE": -0.08, "range": "0.07 eV, of values near zero (0.04 eV without RPBE)", "signs": "too near zero to tell"}, "in_rev-vdW-DF2": {"bonded": "it lies clear of the slab", "bonded_on_the_clean_face": "no bond to the slab", "bonds_to_the_slab_Å": "none, and the nearest contact is 2.87 Å", "own_bonds_Å": {"Cl1–H2": 1.32}, "bader_charge_e": -0.05, "bader_charges_e": {"Cl1": -0.35, "H2": 0.3}, "work_function_eV": {"the_layer_alone": 4.73, "with_it": 4.89}, "wavenumbers_cm-1": "20 41 75 408 431 2444", "to_the_nearest_spectators_Å": ["H2–C(l) 2.12", "H2–C(l) 3.97", "Cl1–C(l) 4.12"], "structure_Å": "Cl1 0.00 0.00 1.85; H2 1.06 0.42 1.19; C(l) 2.41 1.11 -0.30; C(l) 3.48 -2.11 -0.69; C(l) -3.19 0.55 -0.70"}, "notes_on_the_results": {"doubts": ["HCl*, with the layer, moves an atom of the slab by about 1.58 Å, so it doesn't simply lie on the face as that was cut."]}, "run_times": ["a search for a fragment's layers with the learned potential PET-MAD (92 atoms): 2,992 s on 16 vCPUs (AMD EPYC).", "anneals by molecular dynamics, and relaxations with a learned potential, and not DFT (84 atoms): 124 s on one shared H100.", "relaxations with a learned potential, and not DFT, 2 runs (84 to 86 atoms): 1 to 2 s each on one shared H100.", "rev-vdW-DF2 relaxation of a slab in our DFT code, 9 runs (84 to 86 atoms): 95 to 472 s each on 16 vCPUs (AMD EPYC, Intel Xeon).", "rev-vdW-DF2 single point on a slab in our DFT code, with a search for lower electronic states, 4 runs (84 to 86 atoms): 28 to 567 s each on 16 vCPUs (AMD EPYC).", "a search for a fragment's poses with the learned potential PET-MAD (74 atoms): 133 s on 16 vCPUs (AMD EPYC).", "a search for a fragment's poses among spectators with the learned potential PET-MAD (86 atoms): 999 s on 16 vCPUs (Intel Xeon).", "r²SCAN+rVV10 single point on a slab in our DFT code, with a search for lower electronic states, 2 runs (84 to 86 atoms): 142 to 156 s each on 16 vCPUs (AMD EPYC).", "optB88-vdW single point on a slab in our DFT code, with a search for lower electronic states, 2 runs (84 to 86 atoms): 64 to 71 s each on 16 vCPUs (AMD EPYC).", "RPBE single point on a slab in our DFT code, with a search for lower electronic states, 2 runs (84 to 86 atoms): 81 to 152 s each on 16 vCPUs (Intel Xeon).", "rev-vdW-DF2 force constants of an adsorbate by finite differences in our DFT code (86 atoms): 405 s on 16 vCPUs (Intel Xeon)."]}